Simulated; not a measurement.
{"formula": "Ca(SH)Cl", "space_group": "C2/m", "property": "orbital make-up of the electronic states", "method": {"name": "r²SCAN+rVV10, with Löwdin's projections of the states", "program": "our DFT code", "known_error": "In our tests on 61 crystals, our DFT code and VASP agreed within 0.05 eV on a centre and 1 point on a share nine times in ten, but another choice of orbitals often changes a share by 10 to 60% of itself, and typically moves a centre by 0.1 eV, or by 0.3 for an early metal's d and 0.7 for a metal's p."}, "notes": ["Our DFT code projects the states on free atoms' orbitals, made orthogonal by Löwdin's method, and our own script averages over energy, so counts and shares are approximate.", "A shell's centre is the mean energy of the middle 80% of its filled states, over all its element's atoms, and its marks are the means around their 10% and 90% points. Its count includes its share of the bonds, so a formally empty shell has one too.", "Energies are from the valence-band top, and states are counted down to −12 eV, or −17 for S 3p and Cl 3p. A shell may have gaps between its marks, so its centre is a mean and needn't be a level. Weight in a distant band can pull a mark far out, and the centre too.", "The shares of the highest filled and the lowest empty state are means over any states that are degenerate with them. Those within 0.3 eV can differ, since a flatter band nearby can outweigh that state.", "The rest of the states lies in shells that aren't named, such as most elements' outer s, or in no orbital, as between the atoms. Most metals' empty p shells aren't projected on, so their neighbours' counts and shares take in part of that weight.", "The empty d shell of Ca is projected on for the shares, and not for the counts.", "The d shell of Ca is wide enough to take in part of the neighbours' states, so its weight in the filled states can be too high.", "The remaining notes are on the crystal's structure and ground state.", "The gap in r²SCAN+rVV10 is typically 20 to 30% too narrow, by our tests."], "structure": {"cell": {"a": 12.333, "b": 4.166, "c": 7.327, "beta": 102.36}, "sites": [["Ca", "4i", 0.2417, 0, 0.2378], ["H", "4i", 0.4737, 0, 0.6602], ["S", "4i", 0.3626, 0, 0.6121], ["Cl", "4i", 0.1347, 0, 0.8693]], "relaxed_in": "r²SCAN+rVV10", "starting_structure": "a calculated one, made by putting other elements into a structure from the Materials Project or the Crystallography Open Database and relaxing it with the learned potential PET-OMat"}, "values": {"filled_shells": {"H 1s": {"electrons_per_atom": 0.6, "centre_eV": -5.83, "lower_mark_eV": -11.9, "upper_mark_eV": -3.6}, "S 3p": {"electrons_per_atom": 5.0, "centre_eV": -1.55, "lower_mark_eV": -4.5, "upper_mark_eV": -0.4}, "Cl 3p": {"electrons_per_atom": 5.8, "centre_eV": -2.48, "lower_mark_eV": -3.0, "upper_mark_eV": -1.9}}, "shares_within_0.3_eV_of_the_valence_band_top_percent": {"S 3p": 89, "Ca 3d": 7, "Cl 3p": 3, "the rest": 2}, "shares_within_0.3_eV_of_the_conduction_band_bottom_percent": {"Ca 3d": 67, "H 1s": 12, "S 3p": 6, "Cl 3p": 2, "the rest": 14}, "shares_of_the_highest_filled_state_percent": {"S 3p": 90, "Ca 3d": 7, "Cl 3p": 2, "the rest": 1}, "shares_of_the_lowest_empty_state_percent": {"Ca 3d": 68, "H 1s": 10, "S 3p": 6, "Cl 3p": 1, "the rest": 14}}, "ground_state": {"method": "r²SCAN+rVV10", "program": "our DFT code", "energy_above_hull_meV_per_atom": 51, "magnetic_order": "none"}, "run_times": {"this_property": ["Our DFT code, r²SCAN+rVV10 single point with density of states, 2 runs (8 atoms, 196 k-points, 1,568-point k-mesh for the density of states): 20 to 22 s each on 16 vCPUs (Intel Xeon).", "Of these, the runs added for the analysis of the shells (methods run: r²SCAN+rVV10) used 5.3 vCPU-minutes.", "Of these, the runs added for the analysis of the band edges (methods run: r²SCAN+rVV10) used 5.9 vCPU-minutes.", "A calculation may also rest on runs that weren't added for it."]}}